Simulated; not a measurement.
{"formula": "BaSr3Zn4", "space_group": "P4/mmm", "property": "plasma frequency and Fermi velocity", "method": {"name": "r²SCAN", "program": "The DFT code and BoltzTraP2 26.3.1", "known_error": "In our tests on 28 metals, its plasma frequencies missed the measured ones by 13% in the median and were mostly too high, most of all in the magnets Fe and FeSn, at 1.7 and 2.6 times the measured."}, "notes": ["BoltzTraP2 interpolated the bands from 3672 irreducible k-points. The sums over the Fermi surface are at 300 K, without spin–orbit coupling. The plasma frequency is Drude's, unscreened. All electrons are taken to have one mean free path λ, which isn't calculated. Correlations that make electrons heavier are left out."], "values": {"plasma_frequency_eV": 4.2, "rms_fermi_velocity_1e5_m_per_s": 5.56, "resistivity_times_mean_free_path_1e-16_ohm_m2": 16.8, "lowest_plasma_frequency_eV": 4.01, "highest_plasma_frequency_eV": 4.29, "resistivity_times_mean_free_path_along_best_axis_1e-16_ohm_m2": 16.3, "resistivity_times_mean_free_path_along_worst_axis_1e-16_ohm_m2": 18.0}, "structure": {"cell": {"a": 5.581, "c": 7.827}, "sites": [["Ba", "1a", 0, 0, 0], ["Sr", "1b", 0, 0, 0.5], ["Sr", "1c", 0.5, 0.5, 0], ["Sr", "1d", 0.5, 0.5, 0.5], ["Zn", "4i", 0, 0.5, 0.2594]], "relaxed_in": "r²SCAN", "starting_structure": "a calculated one from the Alexandria database"}, "ground_state": {"method": "r²SCAN", "program": "dft", "energy_above_hull_meV_per_atom": 43, "magnetic_order": "none"}, "notes_on_the_results": {"notes": ["The plasma frequency is 4.29 eV in the ab plane and 4.01 along c, with a root mean square of 4.20. On their own k-mesh, these sums have 0.67 states per eV and atom at the Fermi level.", "The resistivity times λ is 16.3 × 10⁻¹⁶ Ω m² in the ab plane and 18.0 along c, with a harmonic mean of 16.8."]}, "run_times": {"this_property": ["r²SCAN single point with band energies (8 atoms, 245 k-points, bands at 40 k-points): 11 s on 4 vCPUs (AMD EPYC).", "r²SCAN single point with band energies, 11 runs (8 atoms, 245 k-points): from 9 s (bands at 224 k-points) to 47 s (bands at 1,836 k-points) on 16 vCPUs (AMD EPYC), summing to 3.5 min.", "BoltzTraP2, band interpolation and Boltzmann transport, 5 runs (8 atoms): from 5 s (7 bands, 100 irreducible k-points) to 22 s (7 bands, 1,404 irreducible k-points) on 4 vCPUs (AMD EPYC), summing to 48 s.", "BoltzTraP2, band interpolation and Boltzmann transport (8 atoms, 7 bands, 3,672 irreducible k-points): 73 s on 32 vCPUs (AMD EPYC).", "Together these used 1.7 vCPU-hours."]}}